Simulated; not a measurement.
{"formula": "Ca2ZrO4", "space_group": "Pbam", "property": "Seebeck coefficient against doping and temperature", "of": {"carriers": "electrons"}, "method": {"name": "Boltzmann equation at a constant relaxation time, on HSE06's bands with spin–orbit coupling, as our own script fitted them to its levels and r²SCAN's", "program": "The DFT code and BoltzTraP2 26.3.1", "known_error": "In our only tests with gaps over 1 eV in r²SCAN, on three oxides and TiCoSb, whose gaps reach 2.2 eV, it fell short of all 14 measured coefficients, typically by a third. Our checks add no k-points between the lines that a note describes, so a value can occasionally be off by several times what they show, above all where many bands cross near an edge, as in a supercell."}, "notes": ["Each mass is that of one parabolic band with as many electrons and the same conductivity or Seebeck coefficient.", "The values without an axis are for grains of all orientations side by side.", "While one sign of carrier conducts, the coefficient depends on how the relaxation time changes with energy, and not on its length. The second set of values has scattering in proportion to the density of states, which in doped crystals missed measurements by more, nearly always falling short, and sometimes had the wrong sign.", "Doping only moves the Fermi level in the static crystal's bands, which is crude at 10²¹ per cm³. Phonon drag and polarons are left out, and whether the crystal can be so doped or so heated isn't calculated.", "The remaining notes are on the crystal's structure and ground state.", "The gap in r²SCAN is typically 20 to 30% too narrow, by our tests."], "caution": "The crystal's structure or ground state is in some doubt; see the notes after the results.", "structure": {"cell": {"a": 5.716, "b": 9.854, "c": 3.289}, "sites": [["Ca", "4g", 0.0667, 0.3197, 0], ["Zr", "2b", 0, 0, 0.5], ["O", "4g", 0.2293, 0.0439, 0], ["O", "4h", 0.1389, 0.8055, 0.5]], "relaxed_in": "r²SCAN", "starting_structure": "a calculated one from the Open Quantum Materials Database"}, "values": {"net_doping_per_cm3": [1e+18, 1e+19, 1e+20, 1e+21], "seebeck_coefficient_microvolt_per_K": {"300 K": [-506, -311, -138, -49], "600 K": [-613, -416, -228, -88], "900 K": [-676, -478, -285, -119]}, "seebeck_coefficient_with_scattering_by_density_of_states_microvolt_per_K": {"300 K": [-451, -256, -88, -28], "600 K": [-542, -345, -158, -49], "900 K": [-602, -404, -213, -71]}, "seebeck_coefficient_by_axis_microvolt_per_K": {"a": {"300 K": [-505, -310, -137, -46], "600 K": [-610, -412, -225, -80], "900 K": [-667, -469, -276, -102]}, "b": {"300 K": [-489, -293, -115, 2], "600 K": [-566, -369, -176, -14], "900 K": [-610, -412, -216, -40]}, "c": {"300 K": [-511, -315, -143, -54], "600 K": [-623, -426, -238, -96], "900 K": [-689, -491, -298, -130]}}, "conductivity_over_relaxation_time_1e18_per_ohm_m_s": {"300 K": [0.029, 0.29, 2.7, 22], "600 K": [0.026, 0.26, 2.5, 21], "900 K": [0.024, 0.24, 2.3, 20]}, "conductivity_over_relaxation_time_by_axis_1e18_per_ohm_m_s": {"a": {"300 K": [0.024, 0.24, 2.3, 18], "600 K": [0.022, 0.22, 2.1, 17], "900 K": [0.019, 0.19, 1.9, 15]}, "b": {"300 K": [0.012, 0.12, 1.0, 3.0], "600 K": [0.0085, 0.084, 0.74, 2.8], "900 K": [0.0059, 0.058, 0.53, 2.4]}, "c": {"300 K": [0.05, 0.5, 4.9, 45], "600 K": [0.048, 0.48, 4.7, 44], "900 K": [0.046, 0.46, 4.5, 42]}}, "fermi_level_above_the_conduction_band_bottom_eV": {"300 K": [-0.09, -0.02, 0.06, 0.25], "600 K": [-0.23, -0.11, 0.02, 0.24], "900 K": [-0.41, -0.23, -0.04, 0.22]}, "conductivity_mass_in_electron_masses": {"300 K": [0.98, 0.99, 1.0, 1.3], "600 K": [1.1, 1.1, 1.1, 1.3], "900 K": [1.2, 1.2, 1.2, 1.4]}, "seebeck_mass_in_electron_masses": {"300 K": [1.1, 1.1, 1.2, 1.7], "600 K": [1.3, 1.3, 1.3, 1.6], "900 K": [1.4, 1.4, 1.4, 1.5]}, "highest_power_factor_over_relaxation_time_1e10_W_per_m_K2_s": {"300 K": 5.8, "600 K": 18, "900 K": 29}, "doping_at_that_power_factor_per_cm3": {"300 K": 7e+20, "600 K": 5e+20, "900 K": 7e+20}, "seebeck_coefficient_at_that_power_factor_microvolt_per_K": {"300 K": -62, "600 K": -120, "900 K": -147}, "with_a_coefficient_of_at_least_100_microvolt_per_K": {"highest_power_factor_over_relaxation_time_1e10_W_per_m_K2_s": {"300 K": 5.3}, "doping_at_that_power_factor_per_cm3": {"300 K": 2e+20}, "seebeck_coefficient_at_that_power_factor_microvolt_per_K": {"300 K": -101}}, "gap_of_these_bands_eV": 5.46}, "ground_state": {"method": "r²SCAN", "program": "dft", "energy_above_hull_meV_per_atom": 0, "magnetic_order": "none"}, "notes_on_the_results": {"notes": ["The bands are r²SCAN's, corrected by a fit to HSE06's own levels at 42 k-points. Near the edges the fit misses a point that is left out of it by about 2 meV, on average.", "The bands have a gap of 5.46 eV, against a gap of 4.37 eV in r²SCAN with spin–orbit coupling.", "Within 0.3 eV of their bottom, the conduction bands have minima at Γ (one valley).", "The sums count the calculated bands' states within 1.2 eV of the band edges, with BoltzTraP2's limit on the Fermi function's argument (fd._FD_XMAX) set to 60. For the second set, our script finds the mean squared velocity at each energy in bins of 0.005 meV, on up to eight randomly shifted k-meshes.", "BoltzTraP2 interpolated the bands from 548 k-points that symmetry leaves distinct, and misses further points near the edges by about 1 meV. The crystal's lattice planes lie up to 9.9 Å apart, so each k-point near a band edge was put on a line of 12 across the zone, at right angles to those planes. As a check, the sums were repeated with lines of half as many, and with a Fourier series that is smoother from one line to the next, each time with other random shifts. That changes the given tables of Seebeck coefficients and conductivities by 5% or less, with a coefficient's size taken as at least 86 μV/K and at most 500.", "The highest power factor is sought among the dopings of 10¹⁷ to 10²¹ per cm³ that give the coefficient the carriers' own sign, and leave the Fermi level within 0.5 eV of the gap. At 300 K its coefficient is under 100 μV/K in size, so the carriers' own conduction of heat would leave a poor thermoelectric.", "The remaining notes are on the crystal's structure and ground state.", "Learned potentials relaxed some other structures of this formula and put them higher, and DFT didn't calculate them, so one may still be lower."]}, "run_times": {"this_property": ["r²SCAN+SOC single point with band energies, 8 runs (14 atoms, 60 k-points): from 11 s (bands at 8 k-points) to 84 s (bands at 122 k-points) on 16 vCPUs, summing to 5.7 min.", "Gaussian-process model of a hybrid's correction to the bands, 3 runs: 2 s each on 4 vCPUs (AMD EPYC), summing to 6 s.", "HSE06+SOC single point with band energies, 2 runs (14 atoms, 30 k-points, light settings): 1.7 min (bands at 12 k-points) and 2.0 min (bands at 18 k-points) on 16 vCPUs (AMD EPYC).", "BoltzTraP2, band interpolation and Boltzmann transport, 3 runs (14 atoms, 16 bands): from 21 s to 25 s (both of those: 548 irreducible k-points) on 4 vCPUs (AMD EPYC), summing to 71 s.", "BoltzTraP2, band interpolation and search for valleys (14 atoms, 16 bands, 188 irreducible k-points): 4 s on 4 vCPUs (AMD EPYC).", "Together these used 2.6 vCPU-hours."]}}